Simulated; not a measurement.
{"formula": "Ba3Ag4Au2", "space_group": "C2/m", "property": "electric field gradients and quadrupole couplings", "method": {"name": "r²SCAN", "program": "dft", "known_error": "These runs use's own PAW data, which differ from the ground state's."}, "notes": ["The gradients are for atoms at rest. Vzz is the tensor's principal value of largest size. A coupling is the size of eQVzz/h, for the isotope's tabulated quadrupole moment Q (Stone, IAEA, INDC(NDS)-0833, 2021). A site's number counts its element's sites in the structure's order.", "Spin–orbit coupling is left out, which can move the gradients at and beside Au. In our tests it moved some heavy elements' by next to nothing, and Bi's in Bi₂Se₃ by over half."], "caution": "Some of these results are doubtful; see the notes after them.", "values": {"sites": {"Ba1": {"Vzz_1e21_V_per_m2": -0.83, "asymmetry": 0.77, "isotope": "137Ba", "quadrupole_coupling_size_MHz": 4.75, "highest_NQR_line_MHz": 2.6}, "Ba2": {"Vzz_1e21_V_per_m2": -0.85, "asymmetry": 0.28, "isotope": "137Ba", "quadrupole_coupling_size_MHz": 4.84, "highest_NQR_line_MHz": 2.45}, "Ag1": {"Vzz_1e21_V_per_m2": 9.76, "asymmetry": 0.06}, "Ag2": {"Vzz_1e21_V_per_m2": 9.23, "asymmetry": 0.1}, "Au": {"Vzz_1e21_V_per_m2": 23.5, "asymmetry": 0.03, "Vzz_axis": "at 90° to its shortest bond (to Ag)", "isotope": "197Au", "quadrupole_coupling_size_MHz": 310, "highest_NQR_line_MHz": 155}}}, "structure": {"cell": {"a": 12.045, "b": 4.83, "c": 9.442, "beta": 106.98}, "sites": [["Ba", "2a", 0, 0, 0], ["Ba", "4i", 0.3303, 0, 0.3374], ["Ag", "4i", 0.051, 0, 0.3863], ["Ag", "4i", 0.2767, 0, 0.9439], ["Au", "4i", 0.3911, 0, 0.7242]], "relaxed_in": "r²SCAN", "starting_structure": "a calculated one from the Alexandria database"}, "ground_state": {"method": "r²SCAN", "program": "dft", "energy_above_hull_meV_per_atom": 0, "magnetic_order": "none"}, "notes_on_the_results": {"notes": ["By Löwdin's projections in the DFT code, Au's d orbitals hold 9.76 electrons, and dxy + dx²−y² − (dxz + dyz)/2 − dz² is −0.01, with z along the axis of Vzz. These counts move charge from anions to cations, so they compare only between sites with like neighbours, and to about 0.03 electron. A positive imbalance makes Vzz more positive, but uneven p orbitals, which aren't counted, often outweigh it.", "The gradient at Au is less sure than the known error says. Those of linear gold(I) were 11 to 38% too small, and those of square-planar gold(III) up to 1.9 mm/s off, most of all where the measured one is near zero.", "At Ba1, Ba2, Ag1 and Ag2, a coarser mesh of k-points may change the gradient by up to a quarter, or by 0.04 × 10²¹ V/m² where it is small."]}, "run_times": {"this_property": ["r²SCAN single point with electric field gradients (9 atoms, 1,600 k-points): 1.7 min on 16 vCPUs (Intel Xeon).", "r²SCAN single point with electric field gradients on a coarser k-mesh as a check (9 atoms, 768 k-points): 4.3 min on 4 vCPUs (Intel Xeon).", "r²SCAN single point (9 atoms, 384 k-points): 20 s on 16 vCPUs (AMD EPYC).", "Together these used 49 vCPU-minutes."]}}